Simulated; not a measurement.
{"step": "CHNH* → CNH* + H*", "face": "C49-TiSi₂(021)", "about": "Part of a network of reactions for the thermal atomic layer deposition of TiSi2 on itself. The slab was cut from the crystal at rev-vdW-DF2's lattice (a = 3.537, b = 13.585, c = 3.572 Å), and is 8.6 Å thick, with its lowest 56% of atoms held and Si outermost. In rev-vdW-DF2 it had the lowest surface energy, by only 0.1%, of 34 endings of 9 low-index faces that aren't polar, each in its smallest cell, at chemical potentials midway between those of the film's equilibria with its two neighbouring solids. In rev-vdW-DF2's tests of this slab with Cl, CO and an adatom, a finer k-mesh than the energies' moved an energy of adsorption by up to 0.010 eV (0.7%), a wider cell (where the site was the same) by 0.01 eV (0.8%), and more held layers by 0.04 eV (3.3%), where the percentages are of those energies' mean size. By rev-vdW-DF2's static energies this ending would take up more Si even at the film's Si-poor limit, so a lone fragment here binds to a face that would probably be partly covered. The solid TiSi2 of a cycle's reactions is the usual form, against which this one's static energy is -0.015 eV an atom in rev-vdW-DF2. The film is taken to be this form of the crystal, though it may grow in another, or be amorphous.", "method": "Plane-wave PAW DFT in our DFT code. rev-vdW-DF2 made the structures and vibrations, from starts that learned potentials proposed, and r²SCAN+rVV10, optB88-vdW and RPBE are single points on those structures. optB88-vdW is close kin to rev-vdW-DF2, so their agreement shows little, and RPBE has no dispersion, so it binds large fragments too weakly. A star marks what is adsorbed. Each fragment is alone in its cell on a clean face, where a film that grows is crowded and rough. Energies are electronic, with no zero-point energy unless they say so. The slab is Ti30Si60, with its lowest 50 atoms held, in a cell of 1.36 nm² by 22.5 Å, with a dipole correction. Its k-mesh is 2×2 shifted for structures and 3×3 for energies, which are extrapolated from a Gaussian smearing of 0.2 eV. Each energy had a search for lower electronic states. rev-vdW-DF2's also tested for a magnet, and the other methods have spin only where it found one. Wavenumbers are with the slab held still, so by the reduced mass the stretch of a bond to one of its atoms is too low, by up to about half where that atom is much the lighter. Reactants and products are each at their lowest found, and apart, from runs that aren't among those timed here. Atoms count as bonded within 1.22 times the sum of their covalent radii plus 0.1 Å, and hollows of different stacking aren't told apart.", "search": "The learned potential PET-MAD began 18 scans and 40 guesses with the bonds half made, and refined the lowest, which it also tried at 24 other places. Another learned potential climbed from 32 copies of the lowest tops. DFT tried 1 of the lowest paths, and a lower one may exist. Moves between sites and conformers are taken to be faster than the step. One calculator jumped between all these structures, which is the likely cause of any warning on its trajectory's energy.", "known_errors": ["Against 15 barriers of small molecules on Ru, Rh, Ir and NiAl, derived from measurements (three are those of functionals that match molecular beams, one of them RPBE), the mean absolute error was 0.41 eV (46% of the mean size) in rev-vdW-DF2, 0.50 (55%) in r²SCAN+rVV10, 0.35 (39%) in optB88-vdW and 0.16 (18%) in RPBE. On average rev-vdW-DF2 put the 7 from the gas 0.56 eV (77%) too low, the 5 splittings on the surface 0.29 eV (31%) too low and the 3 recombinations 0.28 eV (22%) too high. In rev-vdW-DF2, 29 differences between them of over 0.2 eV (0.87 on average) were 58% off, and 86% had the right sign. So rev-vdW-DF2 missed our pass mark (0.2 eV and 25%, with differences under 50% off and 85% right in sign). RPBE met it. Trends between faces are barely tested. No measured case had a halogen, a precursor or a large ligand, or was on Mo or a silicide.", "A random 162 steps were searched again on PET-MAD alone, about three times as hard and from another seed. In rev-vdW-DF2 its top was over 0.1 eV lower (about 14% of a typical barrier) in 24, and that much higher in 11. Only 10 of the lower ones were converged saddles that lead to the products, and those were at most 0.5 eV lower.", "As a test of the program alone, VASP made r²SCAN+rVV10 single points on the same structures for 1099 steps of smaller fragments without spin. Its barriers differed from our DFT code's by a mean 0.004 eV (0.6% of their mean size), and by at most 0.03."], "outcome": "The top is a saddle that was converged on DFT's forces, with a negative curvature along its mode. DFT relaxations from its two sides gave the structures before and after it. Those could stop at 0.05 eV/Å, so either may be a shelf and no true minimum.", "top_above_the_reactants_eV": {"rev-vdW-DF2": 0.64, "r²SCAN+rVV10": 0.71, "optB88-vdW": 0.74, "RPBE": 0.88, "range": "0.24 eV, 32% of their mean size (0.10 eV without RPBE)"}, "reaction_energy_eV": {"rev-vdW-DF2": 0.23, "r²SCAN+rVV10": 0.25, "optB88-vdW": 0.29, "RPBE": 0.47, "range": "0.24 eV, 77% of their mean size (0.06 eV without RPBE)", "signs": "agree"}, "rates": {"about": "By transition-state theory, at kT/h over the highest in free energy of the top and the two sides, with no tunnelling, diffusion or count of equivalent paths. Where two fragments meet, a constant is per site, and is to be multiplied by both coverages. The adsorbate's atoms vibrate harmonically on a rigid slab, with imaginary modes and those under 50 cm⁻¹ raised to that, which understates the entropy of what is loosely bound.", "°C": [200, 300, 400], "forward": {"rev-vdW-DF2_zero_point_change_to_the_top_eV": -0.17, "rev-vdW-DF2_prefactor_over_the_top_at_300_°C_per_s": "3.3e+12", "log10_rate_constant_per_s": {"rev-vdW-DF2": [7.4, 8.4, 9.0], "r²SCAN+rVV10": [6.7, 7.7, 8.5], "optB88-vdW": [6.4, 7.5, 8.3], "RPBE": [4.9, 6.2, 7.2], "range": [2.5, 2.2, 1.8], "range_without_RPBE": [1.0, 0.9, 0.7]}}, "backward": {"rev-vdW-DF2_zero_point_change_to_the_top_eV": -0.03, "rev-vdW-DF2_prefactor_over_the_top_at_300_°C_per_s": "7.2e+12", "log10_rate_constant_per_s": {"rev-vdW-DF2": [8.7, 9.5, 10.0], "r²SCAN+rVV10": [8.2, 9.0, 9.6], "optB88-vdW": [8.4, 9.2, 9.7], "RPBE": [8.7, 9.4, 10.0], "range": [0.5, 0.5, 0.4], "range_without_RPBE": [0.5, 0.5, 0.4]}}}, "in_rev-vdW-DF2": {"apart": {"CHNH*": "C to 1 Si; N to 1 Ti", "CNH*": "C to 1 Si and 2 Ti; N to 1 Si and 1 Ti", "H*": "H to 1 Si"}, "along_the_path": {"before": {"eV_against_the_top_on_the_structures_mesh": -0.48, "parting_C1–H2_Å": 1.12, "bonded": "C to 1 Si and 2 Ti; N to 1 Si and 1 Ti"}, "top": {"eV_against_the_top_on_the_structures_mesh": 0.0, "parting_C1–H2_Å": 1.6, "bonded": "C to 1 Si and 2 Ti; H to 1 Si and 1 Ti; N to 1 Si and 1 Ti"}, "after": {"eV_against_the_top_on_the_structures_mesh": -0.25, "parting_C1–H2_Å": 2.5, "bonded": "C to 1 Si and 2 Ti; H to 1 Si; N to 1 Si and 1 Ti"}}, "at_the_top": {"bonds_to_the_slab_Å": {"C1–Si(s)": [1.88], "C1–Ti(s)": [2.2, 2.21], "H2–Si(s)": [1.79], "H2–Ti(s)": [1.89], "N3–Si(s)": [1.89], "N3–Ti(s)": [2.18]}, "own_bonds_Å": {"C1–N3": 1.42, "N3–H4": 1.02}, "bader_charge_e": -2.04, "bader_charges_e": {"C1": -0.8, "H2": -0.24, "N3": -1.41, "H4": 0.4}, "work_function_eV": {"clean": 4.95, "with_it": 4.63}, "d_band_centre_of_the_bonded_atoms_when_clean_eV": 1.01, "largest_move_of_a_slab_atom_Å": 0.2, "wavenumbers_cm-1": "943i 286 378 407 517 584 607 888 1041 1218 1359 3382", "structure_Å": "C1 0.00 0.00 0.36; H2 0.24 -1.58 0.42; N3 -1.38 0.02 0.69; H4 -1.65 0.55 1.52; Ti(s) 1.35 -1.08 -1.03; Ti(s) -1.11 1.17 -1.14; Si(s) 1.25 1.39 0.19; Si(s) -0.25 -3.11 -0.39; Si(s) -2.72 -0.81 -0.35"}}, "run_times": ["a search for a fragment's poses with the learned potential PET-MAD (94 atoms): 176 s on 16 vCPUs (Intel Xeon).", "a search for a step's saddles with the learned potential PET-MAD (94 atoms): 384 s on 16 vCPUs (Intel Xeon).", "rev-vdW-DF2 search for a saddle and its ends in our DFT code, with the learned potential PET-MAD choosing the steps (94 atoms): 464 s on 16 vCPUs (Intel Xeon).", "rev-vdW-DF2 relaxation of a slab in our DFT code (90 atoms): 52 s on 16 vCPUs (Intel Xeon).", "rev-vdW-DF2 single point on a slab in our DFT code, with a search for lower electronic states, 3 runs (90 to 94 atoms): 19 to 264 s each on 16 vCPUs (AMD EPYC).", "r²SCAN+rVV10 single point on a slab in our DFT code, with a search for lower electronic states, 2 runs (90 to 94 atoms): 114 to 239 s each on 16 vCPUs (AMD EPYC, Intel Xeon).", "optB88-vdW single point on a slab in our DFT code, with a search for lower electronic states, 2 runs (90 to 94 atoms): 46 to 142 s each on 16 vCPUs (AMD EPYC, Intel Xeon).", "RPBE single point on a slab in our DFT code, with a search for lower electronic states, 2 runs (90 to 94 atoms): 44 to 59 s each on 16 vCPUs (AMD EPYC, Intel Xeon).", "searches for saddles and their ends with a learned potential, and not DFT (94 atoms): 18 s on one shared H100.", "rev-vdW-DF2 force constants of an adsorbate by finite differences in our DFT code (94 atoms): 387 s on 16 vCPUs (Intel Xeon)."]}